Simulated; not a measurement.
{"formula": "Li2Ga2GeS6", "space_group": "Fdd2", "property": "Bader charges", "method": {"name": "r²SCAN, with Bader's analysis of the density", "program": "our DFT code", "known_error": "In our tests on over 100 crystals, our DFT code's and VASP's mean charges of an element differed by 0.01 e in the median, and by about 0.3 e at most, in perchlorates, where our DFT code's match a calculation with all the electrons."}, "notes": ["Sites are numbered by element in the order of the structure's list, and are given only where an element's atoms differ by 0.05 e or more.", "A Bader charge is not an oxidation state: in a salt it's usually smaller, and in an alloy it also counts how the atoms share the space.", "Our own script averages the atoms' charges, and gives any maximum of the density on a bond between two like atoms of a non-metal or metalloid to those atoms.", "The remaining notes are on the crystal's structure and ground state.", "The gap in r²SCAN is typically 20 to 30% too narrow, by our tests."], "values": {"mean_charges_e": {"Li": 0.91, "Ga": 1.31, "Ge": 1.45, "S": -0.98}, "charges_of_unlike_sites_e": {"S1": -0.92, "S2": -1.02, "S3": -1.01}, "mean_basin_volumes_Å3": {"Li": 4.5, "Ga": 12.0, "Ge": 12.7, "S": 32.3}}, "structure": {"cell": {"a": 12.245, "b": 22.861, "c": 6.861}, "sites": [["Li", "16b", 0.0824, 0.2035, 0], ["Ga", "16b", 0.1108, 0.1161, 0.5563], ["Ge", "8a", 0, 0, 0.2645], ["S", "16b", 0.0574, 0.427, 0.5796], ["S", "16b", 0.067, 0.3685, 0.1062], ["S", "16b", 0.1022, 0.2735, 0.692]], "relaxed_in": "r²SCAN", "starting_structure": "a calculated one from the Materials Project"}, "ground_state": {"method": "r²SCAN", "program": "our DFT code", "energy_above_hull_meV_per_atom": 33, "magnetic_order": "none"}, "run_times": {"this_property": ["Our DFT code, r²SCAN single point with Bader charges (22 atoms, 96 k-points): 19 s on 16 vCPUs (AMD EPYC)."]}}